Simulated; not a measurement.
{"formula": "Ca2MgRh4Ge3", "space_group": "P-4m2", "property": "optical response and colour of a metal", "method": {"name": "r²SCAN", "program": "dft", "known_error": "In our tests on 21 metals, its reflectance near 633 nm missed the measured one by 4 percentage points in the median, but by 19 to 28 in copper, TiN and AuAl₂, and in an earlier test by 38 in VN."}, "notes": ["The spectrum is that of independent particles, without local fields or spin–orbit coupling. The free electrons' damping isn't calculated, but taken as 0.1 eV. The transitions between bands are smeared by 0.1 eV, and their lifetimes, which would smooth peaks and dips, are left out.", "A reflectance is a flat surface's at normal incidence, and the colour is that of its mirror reflection in daylight. They and ε are means over polarisations. The film is free-standing and has that mean ε, and the sunlight is AM1.5G. The sphere is far smaller than the wavelength, and a value for a range is a mean over photon energy.", "The lowest plasmon is taken as the first energy at which ε₁ rises through zero with an ε₂ under 2, or under 5 if that zero is sharp. The strongest peak of energy loss can lie far higher. Over 8 eV ε₁ often grazes zero, so the plasmon can be many eV wide, and another zero could have counted. Its energy hasn't been tested against measurement."], "structure": {"cell": {"a": 4.152, "c": 10.452}, "sites": [["Ca", "2g", 0, 0.5, 0.2555], ["Mg", "1a", 0, 0, 0], ["Rh", "1c", 0.5, 0.5, 0.5], ["Rh", "1d", 0, 0, 0.5], ["Rh", "2g", 0, 0.5, 0.8581], ["Ge", "1b", 0.5, 0.5, 0], ["Ge", "2g", 0, 0.5, 0.6245]], "relaxed_in": "r²SCAN", "starting_structure": "a calculated one from the Alexandria database"}, "values": {"unscreened_plasma_energy_of_free_electrons_eV": 3.84, "least_unscreened_plasma_energy_over_polarisations_eV": 3.77, "polarisation_of_plasmon_and_onset": "none, as they are those of the mean ε", "lowest_plasmon_eV": 14.76, "interband_onset_eV": null, "reflectance_percent": {"450 nm": 54, "550 nm": 57, "633 nm": 58, "650 nm": 59}, "permittivity_at_633_nm": {"ε1": -3.8, "ε2": 19}, "interband_ε2": {"0.5 eV": 62, "0.75 eV": 49, "1 eV": 34, "1.25 eV": 30, "1.5 eV": 22, "2 eV": 18, "3 eV": 9.4, "5 eV": 5.0}, "plasmonic_quality_−ε1/ε2_at_633_nm": 0.21, "colour_CIELAB": {"L*": 80, "a*": 1, "b*": 2, "C*": 3}, "sunlight_absorbed_by_an_opaque_piece_percent": 40, "daylight_through_a_10_nm_film_percent": 27, "width_of_hyperbolic_range_eV": 0.0, "absorption_of_a_small_sphere_in_water_um2_per_um3": {"400 to 700 nm": 20, "700 to 1350 nm": 5.1}, "mean_interband_ε2_from_800_to_2500_nm": 39}, "ground_state": {"method": "r²SCAN", "program": "dft", "energy_above_hull_meV_per_atom": 16, "magnetic_order": "none"}, "notes_on_the_results": {"notes": ["The free electrons' plasma energy is 3.84 eV (3.9 across c and 3.8 along c). The mean ε₁ first rises through zero at 5.25 eV, but with an ε₂ of 4.6 that is too damped to count as a plasmon. With such a loss a zero counts only if its width is under a fifth of its energy, and this one's width is more than that energy. The lowest zero that is sharp, or has little loss, is the plasmon at 14.76 eV.", "Up to 8 eV, the mean ε₂ of the transitions between bands has local peaks of 66 at 0.6 eV and 5.2 at 7.0 eV. It is already over 1 at 0.3 eV, the lowest energy that is looked at, so no onset is given. A clear window, in which it stays under 1 just above the plasmon, is looked for only where the plasmon lies under 5 eV.", "At 633 nm, depending on the polarisation, it reflects 57% across c and 60% along c, a contrast of 3 points.", "The absorption of a small sphere of it in water has no strong, clear peak between 0.5 and 5 eV, but rises to 70 μm² per μm³ by 5 eV. The sphere's plasmon needs ε₁ near −3.5 and a small ε₂.", "From 4.97 eV to 6.39 eV, ε₁ is negative for one polarisation and positive for another, and that is the widest of several such stretches. But to count as hyperbolic it has to be larger in size than ε₂ in both, and no such range is 0.05 eV wide. Within that stretch it comes nearest at 5.60 eV, where ε is 1.2 + 4.2i across c and −0.88 + 5.2i along c."]}, "run_times": {"this_property": ["r²SCAN single point with independent-particle optics (10 atoms, 384 k-points, 192-point k-mesh for the optics, 158 bands, k·p interpolation between the k-points): 2.0 min on 4 vCPUs (AMD EPYC)."]}}